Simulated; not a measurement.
{"formula": "LaSe2", "space_group": "P2_1/c", "property": "Seebeck coefficient against doping and temperature", "of": {"carriers": "holes"}, "method": {"name": "Boltzmann equation at a constant relaxation time, on HSE06's bands with spin–orbit coupling, as our own script fitted them to its levels and r²SCAN's", "program": "The DFT code and BoltzTraP2 26.3.1", "known_error": "In our tests on 16 doped crystals with gaps under 1 eV in r²SCAN, it missed 66 measured coefficients by 20 μV/K in the median, and nine in ten by under 70. Our checks add no k-points between the lines that a note describes, so a value can occasionally be off by several times what they show, above all where many bands cross near an edge, as in a supercell."}, "notes": ["Each mass is that of one parabolic band with as many holes and the same conductivity or Seebeck coefficient. Those are of the holes alone, and count the undoped crystal's own among them.", "While one sign of carrier conducts, the coefficient depends on how the relaxation time changes with energy, and not on its length. The second set of values has scattering in proportion to the density of states, which in doped crystals missed measurements by more, nearly always falling short, and sometimes had the wrong sign.", "The highest power factor is sought among the dopings of 10¹⁷ to 10²¹ per cm³ that give the coefficient the carriers' own sign, and leave the Fermi level within 0.5 eV of the gap.", "Doping only moves the Fermi level in the static crystal's bands, which is crude at 10²¹ per cm³. Phonon drag and polarons are left out, and whether the crystal can be so doped or so heated isn't calculated."], "caution": "Some of these results are doubtful; see the notes after them.", "structure": {"cell": {"a": 8.585, "b": 4.262, "c": 8.516, "beta": 90.16}, "sites": [["La", "4e", 0.2236, 0.2211, 0.3727], ["Se", "4e", 0.1344, 0.7418, 0.1253], ["Se", "4e", 0.4978, 0.6762, 0.384]], "relaxed_in": "r²SCAN+rVV10", "starting_structure": "a calculated one from the Materials Project"}, "values": {"net_doping_per_cm3": [1e+18, 1e+19, 1e+20, 1e+21], "seebeck_coefficient_microvolt_per_K": {"300 K": [563, 365, 170, 24], "600 K": [615, 425, 226, 48], "900 K": [328, 445, 259, 71]}, "seebeck_coefficient_with_scattering_by_density_of_states_microvolt_per_K": {"300 K": [542, 346, 163, 18], "600 K": [564, 416, 220, 37], "900 K": [-115, 384, 249, 53]}, "seebeck_coefficient_by_axis_microvolt_per_K": {"best conducting": {"300 K": [564, 365, 169, 21], "600 K": [617, 423, 225, 45], "900 K": [416, 447, 256, 66]}, "second": {"300 K": [564, 366, 172, 27], "600 K": [618, 428, 230, 54], "900 K": [309, 448, 263, 78]}, "third": {"300 K": [null, null, null, null], "600 K": [null, null, null, null], "900 K": [null, null, null, null]}}, "conductivity_over_relaxation_time_1e18_per_ohm_m_s": {"300 K": [0.1, 1.0, 10, 94], "600 K": [0.1, 1.0, 10, 92], "900 K": [0.24, 1.0, 10, 89]}, "conductivity_over_relaxation_time_by_axis_1e18_per_ohm_m_s": {"best conducting": {"300 K": [0.2, 2.0, 20, 180], "600 K": [0.2, 2.0, 20, 170], "900 K": [0.42, 2.0, 19, 170]}, "second": {"300 K": [0.1, 1.0, 11, 100], "600 K": [0.11, 1.1, 11, 100], "900 K": [0.26, 1.1, 11, 100]}, "third": {"300 K": [null, null, null, null], "600 K": [null, null, null, null], "900 K": [0.041, null, null, null]}}, "undoped_seebeck_coefficient_microvolt_per_K": {"300 K": null, "600 K": 206, "900 K": 166}, "undoped_seebeck_coefficient_with_scattering_by_density_of_states_microvolt_per_K": {"300 K": -861, "600 K": -394, "900 K": -243}, "undoped_seebeck_coefficient_by_axis_microvolt_per_K": {"best conducting": {"300 K": 598, "600 K": 380, "900 K": 292}, "second": {"300 K": null, "600 K": 162, "900 K": 139}, "third": {"300 K": null, "600 K": null, "900 K": -462}}, "undoped_conductivity_over_relaxation_time_1e18_per_ohm_m_s": {"300 K": 9e-06, "600 K": 0.015, "900 K": 0.21}, "undoped_conductivity_over_relaxation_time_by_axis_1e18_per_ohm_m_s": {"best conducting": {"300 K": 1.5e-05, "600 K": 0.024, "900 K": 0.34}, "second": {"300 K": 9.7e-06, "600 K": 0.016, "900 K": 0.23}, "third": {"300 K": 2.6e-06, "600 K": 0.0041, "900 K": 0.058}}, "undoped_carriers_of_each_sign_per_cm3": {"300 K": 51000000000000.0, "600 K": 8.2e+16, "900 K": 1.2e+18}, "fermi_level_below_the_valence_band_top_eV": {"300 K": [-0.1, -0.04, 0.03, 0.28], "600 K": [-0.25, -0.13, 0.0, 0.28], "900 K": [-0.38, -0.24, -0.05, 0.27]}, "conductivity_mass_in_electron_masses": {"300 K": [0.28, 0.28, 0.27, 0.3], "600 K": [0.27, 0.27, 0.27, 0.31], "900 K": [0.28, 0.28, 0.28, 0.32]}, "seebeck_mass_in_electron_masses": {"300 K": [1.7, 1.7, 1.6, 0.78], "600 K": [1.4, 1.4, 1.3, 0.81], "900 K": [1.2, 1.2, 1.1, 0.81]}, "highest_power_factor_over_relaxation_time_1e10_W_per_m_K2_s": {"300 K": 30, "600 K": 57, "900 K": 80}, "doping_at_that_power_factor_per_cm3": {"300 K": 1e+20, "600 K": 2e+20, "900 K": 3e+20}, "seebeck_coefficient_at_that_power_factor_microvolt_per_K": {"300 K": 164, "600 K": 171, "900 K": 173}, "gap_of_these_bands_eV": 0.66}, "ground_state": {"method": "r²SCAN+rVV10", "program": "dft", "energy_above_hull_meV_per_atom": 0, "magnetic_order": "none"}, "notes_on_the_results": {"notes": ["The bands are r²SCAN's, corrected by a fit to HSE06's own levels at 38 k-points. Near the edges the fit misses a point that is left out of it by about 4 meV, on average.", "The bands have a gap of 0.66 eV, against a gap of 0.46 eV in r²SCAN with spin–orbit coupling. HSE06 was made self-consistent on a thin k-mesh, which can widen a narrow gap by about 0.05 eV. HSE06 places f bands only roughly, so these results would be unreliable if the narrow f bands of La lay near a band edge, which this calculation doesn't tell.", "Within 0.3 eV of their top, the valence bands have maxima at the zone-boundary point k = (0.5, 0.5, −0.5) (one valley, shared by 2 bands). Here k is in the reciprocal axes of the conventional cell. Valleys with a barrier of under 15 meV between them count as one. Where two bands cross, the interpolation can make the crossing look like a valley.", "The sums count the calculated bands' states within 1.2 eV of the band edges, with BoltzTraP2's limit on the Fermi function's argument (fd._FD_XMAX) set to 60. For the second set, our script finds the mean squared velocity at each energy in bins of 0.005 meV, on up to eight randomly shifted k-meshes.", "BoltzTraP2 interpolated the bands from 1,156 k-points that symmetry leaves distinct, and misses further points near the edges by about 3 meV. The crystal's lattice planes lie up to 8.6 Å apart, so each k-point near a band edge was put on a line of 12 across the zone, at right angles to those planes. As a check, the sums were repeated with lines of half as many, and with a Fourier series that is smoother from one line to the next, each time with other random shifts. That changes the given tables of Seebeck coefficients and conductivities by 5% or less, with a coefficient's size taken as at least 86 μV/K and at most 500. Any that it changes by over 5%, or doesn't give, is null, as is an axis's coefficient wherever its conductivity is. So is any mass or power factor that rests on one, or itself changes by over 10%, or whose best doping isn't settled. The values along an axis are null wherever it conducts under 2% as well as the best, since the fit's errors of a few meV can exceed the bands' own dispersion along it.", "The undoped crystal's own electrons and holes change the coefficient by 10 μV/K or more up to 10¹⁹ per cm³ at 900 K, and the second set's often at heavier doping and lower temperature too. Those values hang on the gap, and on giving electrons and holes the same relaxation time.", "The undoped values hang on the gap, and the coefficient above all on the assumption that electrons and holes have the same relaxation time. At 600 and 900 K the two sets disagree even in its sign, so the bands alone don't settle it. At 300 and 600 K they hold only for a perfect crystal, since a real one's defects can outnumber so few carriers.", "The values without an axis are for grains of all orientations side by side. In so low a symmetry the axes are the conductivity's principal ones, which are found anew at each doping and temperature. It can conduct under 5% as well along the third as it does at best, so the coefficient there is of little use, and a few carriers of the other sign can set it.", "The remaining notes are on the crystal's structure and ground state.", "In r²SCAN+rVV10, a gap as narrow as this crystal's is often half the real one, or less."]}, "run_times": {"this_property": ["r²SCAN single point, 2 runs (12 atoms): 10 s (36 k-points) and 18 s (108 k-points) on 4 vCPUs (AMD EPYC).", "r²SCAN single point with band energies (12 atoms, 72 k-points, bands at 147 k-points): 20 s on 16 vCPUs (AMD EPYC).", "r²SCAN single point with band energies, 2 runs (12 atoms, 72 k-points): 17 s (bands at 15 k-points) and 19 s (bands at 31 k-points) on 4 vCPUs (AMD EPYC).", "r²SCAN+SOC single point with band energies, 19 runs (12 atoms, 72 k-points): from 21 s (bands at 8 k-points) to 2.8 min (bands at 76 k-points) on 16 vCPUs, summing to 25 min.", "Gaussian-process model of a hybrid's correction to the bands, 3 runs: 1 s each on 4 vCPUs (AMD EPYC), summing to 3 s.", "HSE06+SOC single point with band energies, 3 runs (12 atoms, 12 k-points, light settings): from 2.0 min (bands at 9 k-points) to 3.1 min (bands at 12 k-points) on 32 vCPUs (AMD EPYC), summing to 7.3 min.", "BoltzTraP2, band interpolation and Boltzmann transport, 3 runs (12 atoms, 6 bands): from 18 s to 37 s (both of those: 1,156 irreducible k-points) on 4 vCPUs (AMD EPYC), summing to 86 s.", "BoltzTraP2, band interpolation and search for valleys (12 atoms, 6 bands, 706 irreducible k-points): 18 s on 4 vCPUs (AMD EPYC).", "Together these used 11 vCPU-hours."]}}